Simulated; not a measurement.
{"material": "ScCu₂Ga on AlGaAs₂(110)", "family": "metallic compounds on III–V and II–VI semiconductors", "design": {"semiconductor": "AlGaAs2", "face": "(110)", "contact": "ScCu2Ga"}, "name": "ScCu₂Ga on AlGaAs₂(110)", "semiconductor": "AlGaAs2", "semiconductor_face": "(110)", "contact": "ScCu2Ga", "contact_structure": "relaxed from COD 1524876", "contact_space_group": "Fm-3m", "spin": "none, so any magnetic order is left out", "terminating_element": null, "segregated_element": null, "method": "Periodic cells of alternating semiconductor and contact, each with two interfaces and its own orientation of the contact, which takes the strain. The learned potential PET-MAD chose each cell's endings and arrangement. Our DFT code then relaxed all but the semiconductor's middle in r²SCAN (PAW, 480 eV). A barrier joins r²SCAN's Fermi level to the bulk's HSE06 band edges through the electrostatic potential in that middle, with spin–orbit coupling in the valence edge. It and the interface energy are means of the cell's two interfaces. The interface energy is against the bulk semiconductor and the strained contact, whose strain energy is the learned potential's, at the chemical potentials given, which are in the middle of any range that is left free, and against the pure element for any added atoms. That with no reservoir has each cell at the potentials that favour it least, of those that the two crystals allow with the difference between the two mixed elements held as given. A relaxation has settled once its forces are under 0.12 eV/Å and the next step promises under 0.03 eV, or once they are under 0.35 eV/Å and two steps have gained under 0.03 eV.", "check_against_measurements": {"summary": "This method failed its comparison with measurements on such contacts. Against 47 published barriers of cleanly laid contacts on III–V crystals, nearly all pure metals and two on an antimony-covered face, it was 0.30 eV off (root mean square), and 0.19 eV too low on average. The difference between two contacts on one crystal was 0.22 eV off, which is worse than the 0.17 eV of predicting none, though the difference between two semiconductors under one metal did beat that. These compounds, the ordered alloys and interface energies are unchecked. So these values are this method's, and aren't known to be a real contact's.", "properties": {}}, "notes": ["arsenic's chemical potential is against its layers as r²SCAN relaxed them, which lie much further apart than in grey arsenic", "every interface is clean and at 0 K; the search lets the outer 3 to 4 Å of each crystal mix, which for a reactive metal can take up most or all of the contact, as that may be only 11 Å thick", "the search is short and can miss the lowest arrangement, and the barriers have no image lowering or band bending", "the k-mesh is shifted to leave out the zone's centre, so states at a band's very edge aren't sampled; a negative barrier means that the Fermi level lies in the band, and its size is rough", "VASP supplied the band edges' small steps from the k-mesh to the true extrema, and the spin–orbit shift", "the two mixed elements' chemical potentials differ as the energies of formation of AlAs and GaAs do, or as nearly as the contact allows", "AlGaAs₂ is an ordered crystal, which stands for the alloy with equal parts", "a parent compound's calculated gap is 0.2 to 0.4 eV too narrow, so this crystal's is probably narrower than the real alloy's"], "caution": "Some of these results are doubtful; see the notes after them.", "electron_barrier_eV": 0.69, "hole_barrier_eV": 1.05, "hse06_band_gap_eV": 1.74, "interface_energy_J_per_m2": 0.08, "interface_energy_with_no_reservoir_J_per_m2": 0.74, "values_are": "means over the cells", "cells_without_a_result": 0, "barrier_standard_error_eV": 0.1, "barrier_standard_error_is": "from the 0.14 eV by which such a contact's cells usually scatter", "chemical_potentials_against_the_elements_eV": {"Al": -0.79, "Ga": -0.45, "As": -0.45, "Sc": -0.59, "Cu": -0.3}, "cells": [{"contact_face": "(100)", "contact_strains_percent": [3.5, -2.6], "area_angstrom2": 113.8, "formula": "Al35As76Cu48Ga66Sc32", "electron_barrier_eV": 0.65, "hole_barrier_eV": 1.09, "interface_energy_J_per_m2": 0.23, "rough_electron_barriers_at_the_semiconductors_upper_and_lower_faces_from_the_field_in_its_middle_eV": [0.53, 0.76], "k_mesh": [4, 2, 1], "largest_force_eV_per_angstrom": 0.11, "relaxation_settled": true, "thickest_mixed_layer_angstrom": 0.5, "contact_atoms": 110, "contact_atoms_over_3.6_angstrom_from_the_semiconductors": 80, "structure_from_the_learned_potential": {"lattice_angstrom": [[-8.029, 5.667, 0.0], [-4.015, -11.333, 0.0], [-1.588, 6.211, 44.688]], "species": ["Ga", "Ga", "Ga", "Ga", "Ga", "Ga", "Sc", "Sc", "Sc", "Sc", "Sc", "Sc", "Cu", "Cu", "Cu", "Cu", "Cu", "Cu", "Cu", "Cu", "Cu", "Cu", "Cu", "Cu", "Sc", "Ga", "Ga", "Sc", "Ga", "Ga", "Ga", "Ga", "Sc", "As", "Sc", "Sc", "Sc", "Sc", "As", "As", "As", "As", "Ga", "Ga", "As", "As", "Al", "As", "As", "Al", "Al", "As", "Al", "Al", "As", "As", "As", "As", "Ga", "As", "Ga", "As", "Ga", "Ga", "Ga", "Al", "Al", "Al", "Al", "Al", "As", "As", "As", "As", "As", "Ga", "As", "Ga", "As", "Ga", "As", "Ga", "As", "Ga", "As", "Al", "Al", "Al", "Al", "Al", "As", "As", "As", "As", "As", "Ga", "As", "Ga", "As", "Ga", "As", "Ga", "As", "Ga", "As", "Al", "Al", "Al", "Al", "Al", "As", "As", "As", "As", "As", "Ga", "As", "Ga", "As", "Ga", "As", "Ga", "As", "Ga", "As", "Al", "Al", "Al", "Al", "Al", "As", "As", "As", "As", "As", "Ga", "As", "Ga", "As", "Ga", "As", "Ga", "As", "Ga", "As", "As", "As", "As", "As", "As", "Al", "Al", "Al", "Al", "Al", "As", "Ga", "Ga", "As", "Ga", "As", "Ga", "Ga", "As", "As", "Al", "Al", "As", "Al", "As", "As", "Al", "Al", "As", "As", "As", "As", "Ga", "As", "As", "Ga", "Sc", "As", "Ga", "Ga", "Sc", "Sc", "Sc", "Sc", "Ga", "Ga", "Ga", "Ga", "Ga", "Sc", "Sc", "Ga", "Cu", "Cu", "Cu", "Cu", "Cu", "Cu", "Cu", "Cu", "Cu", "Cu", "Cu", "Cu", "Sc", "Sc", "Sc", "Sc", "Sc", "Sc", "Ga", "Ga", "Ga", "Ga", "Ga", "Ga", "Cu", "Cu", "Cu", "Cu", "Cu", "Cu", "Cu", "Cu", "Cu", "Cu", "Cu", "Cu", "Sc", "Sc", "Sc", "Sc", "Sc", "Sc", "Ga", "Ga", "Ga", "Ga", "Ga", "Ga", "Cu", "Cu", "Cu", "Cu", "Cu", "Cu", "Cu", "Cu", "Cu", "Cu", "Cu", "Cu"], "cartesian_positions_angstrom": [[-0.045, 0.054, -19.539], [-6.289, -7.445, -19.476], [-4.095, -1.768, -19.422], [-2.26, -5.542, -19.391], [-8.235, -3.649, -19.318], [-6.095, 1.966, -19.316], [-5.198, -4.66, -19.277], [-9.271, -6.623, -19.295], [-2.877, 0.996, -19.224], [-7.18, -0.746, -19.245], [-3.374, -8.368, -19.185], [-1.074, -2.664, -19.035], [-7.347, -5.532, -17.848], [-9.247, -1.762, -17.837], [-3.226, -3.692, -17.684], [-10.055, -4.635, -17.677], [-5.085, 0.185, -17.708], [-4.231, 2.755, -17.61], [-4.564, -10.135, -17.447], [-5.498, -2.346, -17.396], [-9.078, 0.719, -17.289], [-7.457, 4.555, -17.302], [-3.13, -1.282, -17.222], [-3.424, -6.15, -17.184], [-5.8, -7.581, -16.741], [-5.325, -4.656, -16.558], [-7.268, -0.784, -16.517], [-6.648, 2.072, -16.429], [-2.793, 1.093, -16.43], [-10.999, -2.743, -16.322], [-9.086, -6.612, -16.333], [-1.331, -2.679, -16.18], [-7.946, -3.464, -16.134], [-2.567, -0.858, -14.9], [-8.046, 5.738, -14.819], [-5.175, -1.2, -14.612], [-3.926, -6.022, -14.423], [-4.067, 2.956, -14.392], [-5.473, -8.901, -14.372], [-1.865, -4.276, -14.21], [-10.048, -3.85, -14.175], [-6.019, -4.217, -14.135], [-8.183, -5.552, -14.159], [-7.984, -0.142, -14.152], [-5.963, 1.334, -13.889], [-8.051, 4.368, -12.287], [-1.937, -2.856, -12.119], [-4.011, -1.501, -12.112], [-8.108, -7.002, -12.053], [-10.018, -2.738, -11.989], [-6.17, 2.86, -11.972], [-7.947, -1.44, -12.026], [-5.958, -8.351, -11.972], [-5.966, -2.906, -11.935], [-3.958, -6.965, -11.955], [-2.035, 1.395, -10.11], [-1.953, -4.218, -10.058], [-10.061, -4.244, -10.056], [-8.042, 5.628, -10.164], [-6.01, 1.43, -10.009], [-4.044, -0.055, -10.111], [-6.016, -4.309, -9.971], [-8.002, 0.011, -10.025], [-8.065, -5.633, -9.945], [-3.946, -5.632, -9.933], [-6.017, -8.534, -8.061], [-1.989, -2.824, -8.035], [-10.034, -2.844, -8.027], [-6.05, 2.839, -8.012], [-6.019, -2.816, -8.009], [-8.033, 4.277, -8.075], [-4.006, -1.418, -8.049], [-8.031, -1.428, -8.032], [-8.033, -7.127, -8.017], [-4.012, -7.112, -8.0], [-8.029, -5.667, -6.022], [-6.022, 1.422, -6.022], [-8.029, 0.0, -6.022], [-10.037, -4.245, -6.022], [-4.015, -5.667, -6.022], [-6.022, -9.911, -6.022], [-4.015, 0.0, -6.022], [-6.022, -4.245, -6.022], [0.0, 0.0, -6.022], [-2.007, -4.245, -6.022], [-6.022, 2.833, -4.015], [-10.037, -2.833, -4.015], [-6.022, -8.5, -4.015], [-6.022, -2.833, -4.015], [-2.007, -2.833, -4.015], [-8.029, -7.089, -4.015], [-8.029, -1.422, -4.015], [-4.015, -7.089, -4.015], [-4.015, -1.422, -4.015], [-8.029, 4.245, -4.015], [-8.029, -5.667, -2.007], [-6.022, 1.422, -2.007], [-8.029, 0.0, -2.007], [-10.037, -4.245, -2.007], [-4.015, -5.667, -2.007], [-6.022, -9.911, -2.007], [-4.015, 0.0, -2.007], [-6.022, -4.245, -2.007], [0.0, 0.0, -2.007], [-2.007, -4.245, -2.007], [-6.022, 2.833, 0.0], [-10.037, -2.833, 0.0], [-6.022, -8.5, 0.0], [-6.022, -2.833, 0.0], [-2.007, -2.833, 0.0], [-8.029, -7.089, 0.0], [-8.029, -1.422, 0.0], [-4.015, -7.089, 0.0], [-4.015, -1.422, 0.0], [-8.029, 4.245, 0.0], [-8.029, -5.667, 2.007], [-6.022, 1.422, 2.007], [-8.029, 0.0, 2.007], [-10.037, -4.245, 2.007], [-4.015, -5.667, 2.007], [-6.022, -9.911, 2.007], [-4.015, 0.0, 2.007], [-6.022, -4.245, 2.007], [0.0, 0.0, 2.007], [-2.007, -4.245, 2.007], [-6.022, 2.833, 4.015], [-10.037, -2.833, 4.015], [-6.022, -8.5, 4.015], [-6.022, -2.833, 4.015], [-2.007, -2.833, 4.015], [-8.029, -7.089, 4.015], [-8.029, -1.422, 4.015], [-4.015, -7.089, 4.015], [-4.015, -1.422, 4.015], [-8.029, 4.245, 4.015], [-8.029, -5.667, 6.022], [-6.022, 1.422, 6.022], [-8.029, 0.0, 6.022], [-10.037, -4.245, 6.022], [-4.015, -5.667, 6.022], [-6.022, -9.911, 6.022], [-4.015, 0.0, 6.022], [-6.022, -4.245, 6.022], [0.0, 0.0, 6.022], [-2.007, -4.245, 6.022], [-4.018, -7.118, 8.02], [-8.047, -7.135, 8.028], [-8.018, -1.419, 8.062], [-4.014, -1.392, 8.08], [-8.036, 4.278, 8.079], [-10.029, -2.818, 7.992], [-6.014, -2.815, 7.989], [-2.001, -2.806, 7.993], [-6.055, 2.833, 8.019], [-6.027, -8.534, 8.053], [-6.037, -4.378, 9.874], [-3.954, -5.684, 9.997], [-8.08, -5.705, 10.008], [-1.966, -4.273, 9.944], [-8.015, -0.031, 10.098], [-10.024, -4.235, 9.993], [-8.025, 5.718, 10.102], [-4.033, 0.045, 10.107], [-6.058, 1.444, 10.067], [-2.015, 1.458, 10.152], [-6.097, -3.044, 11.834], [-2.005, -2.825, 11.872], [-4.155, -1.565, 12.008], [-9.96, -2.855, 11.977], [-3.908, -7.032, 12.038], [-8.094, -7.003, 12.099], [-6.024, -8.311, 12.068], [-6.019, 2.809, 12.087], [-8.076, 4.355, 12.196], [-7.953, -1.42, 12.196], [-1.896, -4.006, 13.957], [-5.959, -4.26, 13.951], [-3.859, -5.566, 14.06], [-10.043, -4.142, 14.08], [-5.632, 1.474, 14.097], [-1.233, -0.286, 14.271], [-6.071, -1.224, 14.324], [-5.899, -9.17, 14.306], [-3.227, -1.772, 14.369], [-7.87, -5.86, 14.369], [-9.336, -1.251, 14.639], [-6.521, 4.424, 14.77], [-3.609, 0.716, 15.897], [-3.814, -8.948, 15.996], [-6.81, 1.564, 16.216], [-8.734, -3.862, 16.213], [-6.63, -7.84, 16.418], [-3.052, -5.971, 16.488], [-4.557, -2.127, 16.487], [-1.494, -3.2, 16.514], [-5.907, -4.842, 16.533], [-0.629, -0.369, 16.639], [-8.499, -6.335, 16.808], [-7.128, -2.148, 16.894], [-8.467, -0.087, 17.088], [-6.92, 3.797, 17.326], [-5.69, -0.184, 17.56], [-4.769, 2.541, 17.601], [-9.815, -2.208, 17.65], [-10.561, -5.047, 17.708], [-3.685, -4.004, 17.841], [-4.69, -7.081, 17.904], [-5.753, -9.795, 17.939], [-2.736, -1.118, 17.94], [-8.319, -4.155, 18.946], [-6.967, 1.646, 19.064], [-6.888, -7.691, 19.215], [-2.568, -5.91, 19.271], [-4.962, -2.206, 19.244], [-0.526, -0.429, 19.384], [-3.872, 0.724, 19.222], [-3.631, -8.9, 19.224], [-7.747, -1.226, 19.322], [-9.685, -6.929, 19.349], [-5.602, -5.055, 19.388], [-1.787, -3.087, 19.386], [-4.882, 2.46, 20.743], [-2.846, -1.174, 20.639], [-8.716, 0.771, 20.875], [-6.8, -3.206, 20.907], [-4.659, -7.019, 20.657], [-10.38, -4.89, 20.577], [-3.714, -4.033, 20.799], [-9.676, -2.363, 20.666], [-7.765, -5.875, 20.928], [-5.79, -9.738, 20.665], [-7.721, 3.342, 20.95], [-5.778, -0.151, 20.788], [-7.811, -1.213, 22.271], [-5.627, -5.109, 22.304], [-3.705, -8.908, 22.259], [-9.798, -6.882, 22.324], [-3.709, 0.65, 22.334], [-1.801, -3.016, 22.349], [-6.744, -7.894, 22.212], [-0.772, -0.266, 22.359], [-6.732, 1.598, 22.42], [-4.747, -2.155, 22.287], [-2.725, -6.017, 22.3], [-8.731, -4.084, 22.383], [-5.781, -0.323, 23.757], [-3.718, -3.998, 23.879], [-9.764, -2.294, 23.841], [-7.682, -6.076, 23.752], [-5.791, -9.621, 23.875], [-7.784, 3.513, 23.864], [-4.79, -7.093, 23.839], [-10.653, -4.962, 23.969], [-4.612, 2.613, 23.91], [-2.846, -1.251, 24.032], [-8.874, 0.676, 23.868], [-6.706, -3.115, 23.707]]}, "structure_relaxed_in_r2scan": {"lattice_angstrom": [[-8.029, 5.667, 0.0], [-4.015, -11.333, 0.0], [-1.61, 6.208, 44.663]], "species": ["Ga", "Ga", "Ga", "Ga", "Ga", "Ga", "Sc", "Sc", "Sc", "Sc", "Sc", "Sc", "Cu", "Cu", "Cu", "Cu", "Cu", "Cu", "Cu", "Cu", "Cu", "Cu", "Cu", "Cu", "Sc", "Ga", "Ga", "Sc", "Ga", "Ga", "Ga", "Ga", "Sc", "As", "Sc", "Sc", "Sc", "Sc", "As", "As", "As", "As", "Ga", "Ga", "As", "As", "Al", "As", "As", "Al", "Al", "As", "Al", "Al", "As", "As", "As", "As", "Ga", "As", "Ga", "As", "Ga", "Ga", "Ga", "Al", "Al", "Al", "Al", "Al", "As", "As", "As", "As", "As", "Ga", "As", "Ga", "As", "Ga", "As", "Ga", "As", "Ga", "As", "Al", "Al", "Al", "Al", "Al", "As", "As", "As", "As", "As", "Ga", "As", "Ga", "As", "Ga", "As", "Ga", "As", "Ga", "As", "Al", "Al", "Al", "Al", "Al", "As", "As", "As", "As", "As", "Ga", "As", "Ga", "As", "Ga", "As", "Ga", "As", "Ga", "As", "Al", "Al", "Al", "Al", "Al", "As", "As", "As", "As", "As", "Ga", "As", "Ga", "As", "Ga", "As", "Ga", "As", "Ga", "As", "As", "As", "As", "As", "As", "Al", "Al", "Al", "Al", "Al", "As", "Ga", "Ga", "As", "Ga", "As", "Ga", "Ga", "As", "As", "Al", "Al", "As", "Al", "As", "As", "Al", "Al", "As", "As", "As", "As", "Ga", "As", "As", "Ga", "Sc", "As", "Ga", "Ga", "Sc", "Sc", "Sc", "Sc", "Ga", "Ga", "Ga", "Ga", "Ga", "Sc", "Sc", "Ga", "Cu", "Cu", "Cu", "Cu", "Cu", "Cu", "Cu", "Cu", "Cu", "Cu", "Cu", "Cu", "Sc", "Sc", "Sc", "Sc", "Sc", "Sc", "Ga", "Ga", "Ga", "Ga", "Ga", "Ga", "Cu", "Cu", "Cu", "Cu", "Cu", "Cu", "Cu", "Cu", "Cu", "Cu", "Cu", "Cu", "Sc", "Sc", "Sc", "Sc", "Sc", "Sc", "Ga", "Ga", "Ga", "Ga", "Ga", "Ga", "Cu", "Cu", "Cu", "Cu", "Cu", "Cu", "Cu", "Cu", "Cu", "Cu", "Cu", "Cu"], "cartesian_positions_angstrom": [[-0.025, 0.057, -19.516], [-6.255, -7.469, -19.457], [-4.086, -1.776, -19.431], [-2.227, -5.545, -19.398], [-8.179, -3.653, -19.304], [-6.084, 1.969, -19.321], [-5.166, -4.688, -19.252], [-9.256, -6.63, -19.28], [-2.882, 0.973, -19.228], [-7.168, -0.736, -19.231], [-3.314, -8.354, -19.171], [-1.052, -2.662, -19.029], [-7.311, -5.565, -17.829], [-9.217, -1.772, -17.837], [-3.212, -3.71, -17.693], [-10.028, -4.639, -17.696], [-5.085, 0.183, -17.706], [-4.22, 2.74, -17.562], [-4.548, -10.105, -17.441], [-5.525, -2.371, -17.432], [-9.057, 0.708, -17.296], [-7.45, 4.56, -17.298], [-3.205, -1.332, -17.205], [-3.379, -6.151, -17.181], [-5.732, -7.634, -16.736], [-5.301, -4.677, -16.533], [-7.26, -0.802, -16.501], [-6.638, 2.088, -16.43], [-2.793, 1.058, -16.459], [-10.948, -2.759, -16.335], [-9.114, -6.616, -16.331], [-1.331, -2.678, -16.183], [-7.931, -3.505, -16.145], [-2.58, -0.875, -14.918], [-8.084, 5.793, -14.895], [-5.162, -1.22, -14.578], [-3.916, -6.071, -14.399], [-4.086, 2.953, -14.426], [-5.494, -8.836, -14.341], [-1.885, -4.286, -14.197], [-10.068, -3.83, -14.168], [-6.013, -4.226, -14.121], [-8.25, -5.549, -14.138], [-8.0, -0.138, -14.152], [-5.954, 1.31, -13.87], [-8.068, 4.384, -12.296], [-1.952, -2.849, -12.14], [-4.034, -1.511, -12.07], [-8.132, -6.995, -12.041], [-10.039, -2.726, -11.998], [-6.179, 2.878, -11.988], [-7.958, -1.438, -12.017], [-5.989, -8.321, -11.976], [-5.986, -2.917, -11.938], [-3.981, -6.958, -11.9], [-2.046, 1.408, -10.113], [-1.954, -4.197, -10.052], [-10.07, -4.236, -10.057], [-8.054, 5.639, -10.18], [-6.02, 1.44, -10.015], [-4.052, -0.038, -10.11], [-6.032, -4.305, -9.96], [-8.008, 0.016, -10.033], [-8.075, -5.628, -9.946], [-3.949, -5.601, -9.925], [-6.021, -8.53, -8.068], [-1.986, -2.811, -8.036], [-10.039, -2.837, -8.033], [-6.051, 2.843, -8.019], [-6.021, -2.81, -8.015], [-8.032, 4.294, -8.072], [-4.008, -1.404, -8.043], [-8.034, -1.416, -8.028], [-8.036, -7.117, -8.011], [-4.016, -7.099, -7.996], [-8.029, -5.667, -6.022], [-6.022, 1.422, -6.022], [-8.029, 0.0, -6.022], [-10.037, -4.245, -6.022], [-4.015, -5.667, -6.022], [-6.022, -9.911, -6.022], [-4.015, 0.0, -6.022], [-6.022, -4.245, -6.022], [0.0, 0.0, -6.022], [-2.007, -4.245, -6.022], [-6.022, 2.833, -4.015], [-10.037, -2.833, -4.015], [-6.022, -8.5, -4.015], [-6.022, -2.833, -4.015], [-2.007, -2.833, -4.015], [-8.029, -7.089, -4.015], [-8.029, -1.422, -4.015], [-4.015, -7.089, -4.015], [-4.015, -1.422, -4.015], [-8.029, 4.245, -4.015], [-8.029, -5.667, -2.007], [-6.022, 1.422, -2.007], [-8.029, 0.0, -2.007], [-10.037, -4.245, -2.007], [-4.015, -5.667, -2.007], [-6.022, -9.911, -2.007], [-4.015, 0.0, -2.007], [-6.022, -4.245, -2.007], [0.0, 0.0, -2.007], [-2.007, -4.245, -2.007], [-6.022, 2.833, 0.0], [-10.037, -2.833, 0.0], [-6.022, -8.5, 0.0], [-6.022, -2.833, 0.0], [-2.007, -2.833, 0.0], [-8.029, -7.089, 0.0], [-8.029, -1.422, 0.0], [-4.015, -7.089, 0.0], [-4.015, -1.422, 0.0], [-8.029, 4.245, 0.0], [-8.029, -5.667, 2.007], [-6.022, 1.422, 2.007], [-8.029, 0.0, 2.007], [-10.037, -4.245, 2.007], [-4.015, -5.667, 2.007], [-6.022, -9.911, 2.007], [-4.015, 0.0, 2.007], [-6.022, -4.245, 2.007], [0.0, 0.0, 2.007], [-2.007, -4.245, 2.007], [-6.022, 2.833, 4.015], [-10.037, -2.833, 4.015], [-6.022, -8.5, 4.015], [-6.022, -2.833, 4.015], [-2.007, -2.833, 4.015], [-8.029, -7.089, 4.015], [-8.029, -1.422, 4.015], [-4.015, -7.089, 4.015], [-4.015, -1.422, 4.015], [-8.029, 4.245, 4.015], [-8.029, -5.667, 6.022], [-6.022, 1.422, 6.022], [-8.029, 0.0, 6.022], [-10.037, -4.245, 6.022], [-4.015, -5.667, 6.022], [-6.022, -9.911, 6.022], [-4.015, 0.0, 6.022], [-6.022, -4.245, 6.022], [0.0, 0.0, 6.022], [-2.007, -4.245, 6.022], [-4.019, -7.104, 8.012], [-8.048, -7.127, 8.012], [-8.014, -1.41, 8.053], [-4.01, -1.381, 8.072], [-8.034, 4.294, 8.078], [-10.028, -2.81, 8.0], [-6.009, -2.813, 8.0], [-1.996, -2.8, 8.001], [-6.055, 2.836, 8.028], [-6.028, -8.526, 8.059], [-6.045, -4.37, 9.874], [-3.963, -5.672, 10.004], [-8.083, -5.703, 10.003], [-1.962, -4.266, 9.945], [-8.003, -0.027, 10.105], [-10.024, -4.224, 9.988], [-8.023, 5.732, 10.114], [-4.035, 0.049, 10.115], [-6.052, 1.453, 10.064], [-2.02, 1.47, 10.149], [-6.1, -3.04, 11.844], [-1.989, -2.814, 11.873], [-4.151, -1.577, 11.979], [-9.961, -2.846, 11.98], [-3.909, -7.023, 12.027], [-8.106, -6.977, 12.088], [-6.033, -8.289, 12.075], [-6.01, 2.811, 12.094], [-8.065, 4.368, 12.188], [-7.953, -1.409, 12.19], [-1.888, -4.008, 13.941], [-5.956, -4.253, 13.958], [-3.85, -5.551, 14.069], [-10.072, -4.052, 14.096], [-5.642, 1.488, 14.107], [-1.228, -0.239, 14.251], [-6.055, -1.158, 14.359], [-5.949, -9.135, 14.316], [-3.215, -1.77, 14.359], [-7.868, -5.867, 14.403], [-9.334, -1.266, 14.66], [-6.518, 4.482, 14.777], [-3.577, 0.7, 15.917], [-3.85, -8.979, 16.002], [-6.809, 1.574, 16.24], [-8.728, -3.889, 16.228], [-6.591, -7.828, 16.427], [-3.046, -5.982, 16.5], [-4.549, -2.147, 16.484], [-1.507, -3.234, 16.502], [-5.903, -4.846, 16.528], [-0.646, -0.386, 16.636], [-8.512, -6.366, 16.829], [-7.135, -2.127, 16.877], [-8.477, -0.104, 17.1], [-6.913, 3.805, 17.312], [-5.669, -0.179, 17.524], [-4.773, 2.521, 17.623], [-9.868, -2.24, 17.635], [-10.565, -5.055, 17.699], [-3.691, -4.013, 17.85], [-4.675, -7.1, 17.906], [-5.749, -9.792, 17.942], [-2.74, -1.135, 17.931], [-8.346, -4.151, 18.945], [-6.926, 1.627, 19.081], [-6.882, -7.707, 19.204], [-2.574, -5.92, 19.27], [-4.96, -2.192, 19.233], [-0.532, -0.424, 19.366], [-3.85, 0.712, 19.246], [-3.641, -8.912, 19.25], [-7.742, -1.223, 19.324], [-9.695, -6.943, 19.362], [-5.611, -5.058, 19.379], [-1.786, -3.098, 19.384], [-4.86, 2.456, 20.745], [-2.846, -1.197, 20.634], [-8.706, 0.753, 20.868], [-6.798, -3.195, 20.894], [-4.668, -7.008, 20.664], [-10.368, -4.895, 20.569], [-3.718, -4.029, 20.805], [-9.674, -2.374, 20.657], [-7.788, -5.889, 20.923], [-5.781, -9.735, 20.664], [-7.715, 3.344, 20.943], [-5.755, -0.158, 20.81], [-7.808, -1.225, 22.275], [-5.65, -5.099, 22.298], [-3.694, -8.896, 22.244], [-9.793, -6.889, 22.325], [-3.698, 0.646, 22.333], [-1.774, -3.042, 22.345], [-6.734, -7.897, 22.203], [-0.774, -0.271, 22.357], [-6.733, 1.594, 22.413], [-4.737, -2.171, 22.286], [-2.722, -6.008, 22.296], [-8.733, -4.086, 22.38], [-5.752, -0.33, 23.728], [-3.708, -4.001, 23.864], [-9.777, -2.299, 23.837], [-7.689, -6.097, 23.738], [-5.779, -9.606, 23.862], [-7.77, 3.507, 23.878], [-4.795, -7.077, 23.805], [-10.67, -4.972, 23.947], [-4.612, 2.604, 23.901], [-2.829, -1.272, 24.023], [-8.878, 0.649, 23.877], [-6.695, -3.113, 23.719]]}}, {"contact_face": "(111)", "contact_strains_percent": [6.9, 4.6], "area_angstrom2": 91.0, "formula": "Al28As61Cu40Ga50Sc27", "electron_barrier_eV": 0.74, "hole_barrier_eV": 1.0, "interface_energy_J_per_m2": -0.07, "rough_electron_barriers_at_the_semiconductors_upper_and_lower_faces_from_the_field_in_its_middle_eV": [0.69, 0.8], "k_mesh": [4, 2, 1], "largest_force_eV_per_angstrom": 0.039, "relaxation_settled": true, "thickest_mixed_layer_angstrom": 2.7, "contact_atoms": 87, "contact_atoms_over_3.6_angstrom_from_the_semiconductors": 51, "structure_from_the_learned_potential": {"lattice_angstrom": [[-8.029, 0.0, 0.0], [-4.015, -11.333, 0.0], [0.434, -2.233, 45.058]], "species": ["Cu", "Cu", "Cu", "Cu", "Cu", "Ga", "Ga", "Ga", "Ga", "Ga", "Ga", "Cu", "Cu", "Cu", "Cu", "Cu", "As", "Sc", "Sc", "Sc", "Sc", "Ga", "Ga", "Sc", "Sc", "As", "As", "Ga", "As", "As", "As", "Al", "As", "As", "As", "Al", "Al", "Al", "As", "As", "Ga", "As", "As", "Ga", "Ga", "Ga", "Al", "Al", "Al", "Al", "As", "As", "As", "As", "Ga", "As", "Ga", "As", "Ga", "As", "Ga", "As", "Al", "Al", "Al", "Al", "As", "As", "As", "As", "Ga", "As", "Ga", "As", "Ga", "As", "Ga", "As", "Al", "Al", "Al", "Al", "As", "As", "As", "As", "Ga", "As", "Ga", "As", "Ga", "As", "Ga", "As", "Al", "Al", "Al", "Al", "As", "As", "As", "As", "Ga", "As", "Ga", "As", "Ga", "As", "Ga", "As", "As", "As", "As", "As", "Al", "Al", "Al", "Al", "Ga", "Ga", "Ga", "As", "As", "Ga", "As", "As", "As", "Al", "As", "Al", "Al", "Al", "As", "As", "Sc", "As", "As", "As", "Ga", "Sc", "Ga", "Sc", "Sc", "Sc", "Sc", "As", "Cu", "Cu", "Cu", "Cu", "Cu", "Ga", "Ga", "Ga", "Ga", "Ga", "Cu", "Cu", "Cu", "Cu", "Cu", "Sc", "Sc", "Sc", "Sc", "Sc", "Cu", "Cu", "Cu", "Cu", "Cu", "Ga", "Ga", "Ga", "Ga", "Ga", "Cu", "Cu", "Cu", "Cu", "Cu", "Sc", "Sc", "Sc", "Sc", "Sc", "Cu", "Cu", "Cu", "Cu", "Cu", "Ga", "Ga", "Ga", "Ga", "Ga", "Cu", "Cu", "Cu", "Cu", "Cu", "Sc", "Sc", "Sc", "Sc", "Sc"], "cartesian_positions_angstrom": [[-7.346, -9.972, -18.669], [-7.548, -0.595, -18.574], [-4.022, -3.491, -18.348], [-7.636, -5.272, -18.663], [-3.401, -7.95, -18.286], [-10.003, -10.047, -17.917], [-6.563, -2.866, -17.725], [-5.958, -7.912, -17.715], [-2.314, -5.291, -17.745], [-2.155, -0.496, -17.466], [-5.669, -5.126, -17.202], [-2.228, -2.944, -16.677], [-5.925, -0.758, -16.563], [-8.258, -1.522, -16.403], [-4.09, -6.68, -16.386], [-10.126, -8.095, -16.195], [-8.075, -6.892, -16.427], [-4.222, -9.824, -16.112], [-7.888, -9.705, -16.037], [-4.691, -3.017, -15.533], [-8.08, -4.277, -15.728], [-7.244, -0.712, -14.379], [-4.76, -0.403, -14.316], [-6.229, -6.99, -14.484], [-2.049, -0.973, -14.398], [-10.148, -9.612, -14.228], [-2.243, -3.807, -14.268], [-3.79, -5.714, -14.216], [-5.993, -9.657, -14.105], [-6.176, -4.363, -13.846], [-7.985, -7.043, -12.224], [-9.977, -8.447, -12.068], [-8.06, -1.404, -12.098], [-4.068, -1.369, -12.046], [-3.999, -7.05, -12.066], [-2.071, -2.852, -11.982], [-6.057, -2.886, -11.953], [-6.052, -8.519, -11.915], [-10.036, -9.878, -10.07], [-1.977, -4.291, -10.035], [-7.984, -5.741, -10.14], [-6.029, -4.264, -9.963], [-6.008, -9.946, -9.976], [-8.0, 0.025, -10.058], [-4.024, -5.656, -10.04], [-4.04, 0.031, -10.021], [-10.035, -8.499, -8.027], [-1.996, -2.836, -8.032], [-6.026, -8.48, -8.0], [-6.025, -2.827, -7.996], [-8.036, -7.084, -8.057], [-8.025, -1.416, -8.056], [-4.012, -1.429, -8.041], [-4.009, -7.088, -8.037], [-8.029, -5.667, -6.022], [-10.037, -9.911, -6.022], [-4.015, -5.667, -6.022], [-6.022, -9.911, -6.022], [-4.015, 0.0, -6.022], [-6.022, -4.245, -6.022], [0.0, 0.0, -6.022], [-2.007, -4.245, -6.022], [-10.037, -8.5, -4.015], [-6.022, -8.5, -4.015], [-6.022, -2.833, -4.015], [-2.007, -2.833, -4.015], [-8.029, -7.089, -4.015], [-4.015, -7.089, -4.015], [-4.015, -1.422, -4.015], [-8.029, -1.422, -4.015], [-8.029, -5.667, -2.007], [-10.037, -9.911, -2.007], [-4.015, -5.667, -2.007], [-6.022, -9.911, -2.007], [-4.015, 0.0, -2.007], [-6.022, -4.245, -2.007], [0.0, 0.0, -2.007], [-2.007, -4.245, -2.007], [-10.037, -8.5, 0.0], [-6.022, -8.5, 0.0], [-6.022, -2.833, 0.0], [-2.007, -2.833, 0.0], [-8.029, -7.089, 0.0], [-4.015, -7.089, 0.0], [-4.015, -1.422, 0.0], [-8.029, -1.422, 0.0], [-8.029, -5.667, 2.007], [-10.037, -9.911, 2.007], [-4.015, -5.667, 2.007], [-6.022, -9.911, 2.007], [-4.015, 0.0, 2.007], [-6.022, -4.245, 2.007], [0.0, 0.0, 2.007], [-2.007, -4.245, 2.007], [-10.037, -8.5, 4.015], [-6.022, -8.5, 4.015], [-6.022, -2.833, 4.015], [-2.007, -2.833, 4.015], [-8.029, -7.089, 4.015], [-4.015, -7.089, 4.015], [-4.015, -1.422, 4.015], [-8.029, -1.422, 4.015], [-8.029, -5.667, 6.022], [-10.037, -9.911, 6.022], [-4.015, -5.667, 6.022], [-6.022, -9.911, 6.022], [-4.015, 0.0, 6.022], [-6.022, -4.245, 6.022], [0.0, 0.0, 6.022], [-2.007, -4.245, 6.022], [-4.021, -7.118, 8.009], [-8.03, -1.435, 8.017], [-8.035, -7.102, 8.041], [-4.017, -1.405, 8.063], [-6.011, -2.811, 7.997], [-2.018, -2.824, 8.011], [-6.036, -8.524, 8.033], [-10.044, -8.53, 8.058], [-4.025, -5.616, 9.93], [-7.989, -5.616, 9.995], [-8.07, -0.059, 10.028], [-1.995, -4.239, 9.994], [-5.999, -4.187, 9.996], [-4.029, -0.05, 10.128], [-6.044, -9.968, 10.061], [-10.064, -9.973, 10.144], [-4.056, -6.951, 11.931], [-9.994, -8.168, 11.842], [-7.942, -6.924, 12.026], [-2.055, -2.88, 12.017], [-6.012, -8.406, 11.942], [-6.013, -2.871, 12.056], [-8.024, -1.443, 12.134], [-4.003, -1.354, 12.274], [-11.756, -10.327, 13.428], [-2.067, -4.443, 13.99], [-6.154, -4.289, 14.089], [-10.048, -8.297, 14.376], [-2.339, -0.223, 14.333], [-4.103, -6.363, 14.565], [-6.081, -9.104, 14.408], [-8.087, -6.225, 14.685], [-8.369, -2.387, 14.829], [-4.003, -2.734, 14.775], [-8.604, -10.07, 15.708], [-7.1, -0.117, 15.847], [-3.858, -9.003, 15.872], [-6.113, -7.606, 16.193], [-2.383, -5.027, 16.358], [-6.338, -3.47, 16.35], [-2.784, -1.108, 16.459], [-5.966, -9.98, 17.183], [-9.798, -7.526, 17.12], [-5.453, -5.524, 17.319], [-5.218, -1.253, 17.175], [-9.506, -3.086, 17.506], [-8.108, -5.228, 17.468], [-8.596, -0.84, 17.69], [-4.052, -3.427, 17.651], [-4.288, -7.645, 17.947], [-8.324, -9.945, 18.319], [-7.085, -7.561, 18.746], [-2.613, -5.445, 18.964], [-6.706, -3.232, 18.955], [-2.953, -0.926, 19.032], [-11.064, -10.029, 18.393], [-1.3, -3.026, 19.972], [-5.63, -0.616, 19.513], [-5.638, -9.826, 19.651], [-9.672, -8.058, 19.615], [-5.27, -5.653, 19.78], [-8.121, -5.49, 20.607], [-4.073, -3.278, 20.567], [-8.137, -0.736, 20.295], [-8.061, -9.948, 20.757], [-4.149, -7.874, 20.425], [-6.715, -7.679, 21.434], [-3.184, -5.592, 21.544], [-7.172, -3.15, 21.528], [-2.498, -1.26, 21.579], [-10.752, -10.013, 21.187], [-5.418, -10.063, 22.327], [-9.571, -7.696, 22.237], [-5.66, -5.264, 22.363], [-1.582, -3.634, 22.532], [-5.468, -1.011, 22.079], [-8.073, -5.734, 23.37], [-4.194, -3.117, 23.231], [-8.207, -1.21, 22.802], [-8.214, -10.041, 23.244], [-4.326, -7.542, 22.856], [-6.842, -7.873, 23.938], [-3.07, -5.573, 24.169], [-6.95, -3.215, 24.057], [-2.964, -0.932, 23.93], [-10.72, -10.1, 23.827], [-6.145, -10.068, 24.933], [-9.334, -7.611, 24.866], [-5.709, -5.751, 25.016], [-1.759, -2.883, 25.078], [-5.499, -1.023, 24.697], [-8.292, -0.704, 25.431], [-8.508, -9.94, 26.03], [-4.154, -8.183, 25.406], [-8.668, -5.158, 25.96], [-4.311, -3.255, 25.92]]}, "structure_relaxed_in_r2scan": {"lattice_angstrom": [[-8.029, 0.0, 0.0], [-4.015, -11.333, 0.0], [0.429, -2.204, 45.05]], "species": ["Cu", "Cu", "Cu", "Cu", "Cu", "Ga", "Ga", "Ga", "Ga", "Ga", "Ga", "Cu", "Cu", "Cu", "Cu", "Cu", "As", "Sc", "Sc", "Sc", "Sc", "Ga", "Ga", "Sc", "Sc", "As", "As", "Ga", "As", "As", "As", "Al", "As", "As", "As", "Al", "Al", "Al", "As", "As", "Ga", "As", "As", "Ga", "Ga", "Ga", "Al", "Al", "Al", "Al", "As", "As", "As", "As", "Ga", "As", "Ga", "As", "Ga", "As", "Ga", "As", "Al", "Al", "Al", "Al", "As", "As", "As", "As", "Ga", "As", "Ga", "As", "Ga", "As", "Ga", "As", "Al", "Al", "Al", "Al", "As", "As", "As", "As", "Ga", "As", "Ga", "As", "Ga", "As", "Ga", "As", "Al", "Al", "Al", "Al", "As", "As", "As", "As", "Ga", "As", "Ga", "As", "Ga", "As", "Ga", "As", "As", "As", "As", "As", "Al", "Al", "Al", "Al", "Ga", "Ga", "Ga", "As", "As", "Ga", "As", "As", "As", "Al", "As", "Al", "Al", "Al", "As", "As", "Sc", "As", "As", "As", "Ga", "Sc", "Ga", "Sc", "Sc", "Sc", "Sc", "As", "Cu", "Cu", "Cu", "Cu", "Cu", "Ga", "Ga", "Ga", "Ga", "Ga", "Cu", "Cu", "Cu", "Cu", "Cu", "Sc", "Sc", "Sc", "Sc", "Sc", "Cu", "Cu", "Cu", "Cu", "Cu", "Ga", "Ga", "Ga", "Ga", "Ga", "Cu", "Cu", "Cu", "Cu", "Cu", "Sc", "Sc", "Sc", "Sc", "Sc", "Cu", "Cu", "Cu", "Cu", "Cu", "Ga", "Ga", "Ga", "Ga", "Ga", "Cu", "Cu", "Cu", "Cu", "Cu", "Sc", "Sc", "Sc", "Sc", "Sc"], "cartesian_positions_angstrom": [[-7.34, -9.999, -18.693], [-7.529, -0.585, -18.576], [-3.983, -3.518, -18.301], [-7.591, -5.34, -18.679], [-3.391, -7.959, -18.325], [-9.964, -10.06, -17.918], [-6.542, -2.862, -17.718], [-5.953, -7.928, -17.694], [-2.236, -5.337, -17.711], [-2.143, -0.497, -17.428], [-5.703, -5.122, -17.134], [-2.222, -2.947, -16.661], [-5.907, -0.738, -16.548], [-8.232, -1.548, -16.421], [-4.086, -6.664, -16.417], [-10.12, -8.107, -16.258], [-8.1, -6.86, -16.449], [-4.242, -9.838, -16.118], [-7.858, -9.706, -16.049], [-4.717, -3.003, -15.522], [-8.096, -4.255, -15.713], [-7.224, -0.702, -14.379], [-4.727, -0.374, -14.285], [-6.268, -7.001, -14.506], [-2.03, -0.97, -14.44], [-10.16, -9.604, -14.26], [-2.286, -3.806, -14.267], [-3.838, -5.709, -14.203], [-6.015, -9.646, -14.095], [-6.186, -4.374, -13.827], [-7.989, -7.038, -12.199], [-9.976, -8.453, -12.093], [-8.068, -1.406, -12.102], [-4.088, -1.364, -12.022], [-4.002, -7.056, -12.064], [-2.088, -2.829, -11.998], [-6.071, -2.876, -11.957], [-6.056, -8.513, -11.914], [-10.049, -9.872, -10.07], [-1.983, -4.278, -10.046], [-7.991, -5.728, -10.138], [-6.033, -4.256, -9.962], [-6.012, -9.944, -9.975], [-8.009, 0.018, -10.064], [-4.026, -5.648, -10.053], [-4.046, 0.04, -10.015], [-10.04, -8.493, -8.035], [-2.0, -2.834, -8.045], [-6.026, -8.477, -8.01], [-6.025, -2.822, -8.002], [-8.039, -7.073, -8.051], [-8.025, -1.411, -8.047], [-4.013, -1.418, -8.03], [-4.012, -7.074, -8.036], [-8.029, -5.667, -6.022], [-10.037, -9.911, -6.022], [-4.015, -5.667, -6.022], [-6.022, -9.911, -6.022], [-4.015, 0.0, -6.022], [-6.022, -4.245, -6.022], [0.0, 0.0, -6.022], [-2.007, -4.245, -6.022], [-10.037, -8.5, -4.015], [-6.022, -8.5, -4.015], [-6.022, -2.833, -4.015], [-2.007, -2.833, -4.015], [-8.029, -7.089, -4.015], [-4.015, -7.089, -4.015], [-4.015, -1.422, -4.015], [-8.029, -1.422, -4.015], [-8.029, -5.667, -2.007], [-10.037, -9.911, -2.007], [-4.015, -5.667, -2.007], [-6.022, -9.911, -2.007], [-4.015, 0.0, -2.007], [-6.022, -4.245, -2.007], [0.0, 0.0, -2.007], [-2.007, -4.245, -2.007], [-10.037, -8.5, 0.0], [-6.022, -8.5, 0.0], [-6.022, -2.833, 0.0], [-2.007, -2.833, 0.0], [-8.029, -7.089, 0.0], [-4.015, -7.089, 0.0], [-4.015, -1.422, 0.0], [-8.029, -1.422, 0.0], [-8.029, -5.667, 2.007], [-10.037, -9.911, 2.007], [-4.015, -5.667, 2.007], [-6.022, -9.911, 2.007], [-4.015, 0.0, 2.007], [-6.022, -4.245, 2.007], [0.0, 0.0, 2.007], [-2.007, -4.245, 2.007], [-10.037, -8.5, 4.015], [-6.022, -8.5, 4.015], [-6.022, -2.833, 4.015], [-2.007, -2.833, 4.015], [-8.029, -7.089, 4.015], [-4.015, -7.089, 4.015], [-4.015, -1.422, 4.015], [-8.029, -1.422, 4.015], [-8.029, -5.667, 6.022], [-10.037, -9.911, 6.022], [-4.015, -5.667, 6.022], [-6.022, -9.911, 6.022], [-4.015, 0.0, 6.022], [-6.022, -4.245, 6.022], [0.0, 0.0, 6.022], [-2.007, -4.245, 6.022], [-4.017, -7.111, 8.008], [-8.029, -1.422, 8.015], [-8.032, -7.093, 8.034], [-4.014, -1.395, 8.053], [-6.009, -2.802, 8.004], [-2.015, -2.818, 8.021], [-6.033, -8.522, 8.044], [-10.038, -8.531, 8.07], [-4.021, -5.613, 9.939], [-7.979, -5.612, 10.0], [-8.061, -0.056, 10.041], [-1.99, -4.236, 9.999], [-5.99, -4.182, 9.99], [-4.028, -0.045, 10.13], [-6.04, -9.965, 10.059], [-10.06, -9.958, 10.15], [-4.067, -6.957, 11.929], [-10.0, -8.174, 11.893], [-7.942, -6.941, 12.008], [-2.052, -2.887, 12.036], [-6.01, -8.411, 11.96], [-5.996, -2.873, 12.063], [-8.007, -1.46, 12.119], [-3.988, -1.366, 12.264], [-11.787, -10.371, 13.465], [-2.079, -4.43, 14.009], [-6.178, -4.306, 14.066], [-10.056, -8.31, 14.406], [-2.333, -0.263, 14.318], [-4.112, -6.357, 14.587], [-6.119, -9.126, 14.408], [-8.097, -6.244, 14.689], [-8.382, -2.38, 14.874], [-4.039, -2.755, 14.81], [-8.583, -10.098, 15.698], [-7.092, -0.095, 15.868], [-3.891, -8.982, 15.86], [-6.097, -7.615, 16.177], [-2.391, -5.022, 16.359], [-6.33, -3.498, 16.329], [-2.796, -1.119, 16.447], [-5.948, -9.981, 17.191], [-9.781, -7.513, 17.121], [-5.49, -5.529, 17.343], [-5.218, -1.258, 17.168], [-9.547, -3.083, 17.531], [-8.124, -5.191, 17.472], [-8.603, -0.858, 17.685], [-4.069, -3.436, 17.638], [-4.29, -7.62, 17.942], [-8.306, -9.962, 18.312], [-7.09, -7.55, 18.718], [-2.624, -5.436, 18.978], [-6.726, -3.208, 18.925], [-2.955, -0.941, 19.006], [-11.08, -10.027, 18.402], [-1.288, -3.02, 19.975], [-5.625, -0.616, 19.511], [-5.637, -9.819, 19.648], [-9.679, -8.066, 19.579], [-5.267, -5.643, 19.779], [-8.13, -5.472, 20.597], [-4.12, -3.288, 20.553], [-8.154, -0.734, 20.291], [-8.09, -9.946, 20.734], [-4.146, -7.86, 20.431], [-6.717, -7.683, 21.406], [-3.173, -5.553, 21.58], [-7.142, -3.166, 21.525], [-2.528, -1.23, 21.563], [-10.77, -10.022, 21.185], [-5.432, -10.063, 22.32], [-9.572, -7.693, 22.206], [-5.657, -5.32, 22.377], [-1.554, -3.554, 22.54], [-5.456, -1.008, 22.085], [-8.104, -5.724, 23.362], [-4.193, -3.123, 23.218], [-8.175, -1.178, 22.781], [-8.222, -10.015, 23.227], [-4.299, -7.564, 22.87], [-6.837, -7.858, 23.902], [-3.024, -5.562, 24.17], [-6.937, -3.227, 24.039], [-2.959, -0.925, 23.911], [-10.739, -10.07, 23.852], [-6.107, -10.04, 24.936], [-9.315, -7.608, 24.859], [-5.714, -5.737, 25.039], [-1.74, -2.903, 25.11], [-5.518, -1.076, 24.707], [-8.312, -0.712, 25.416], [-8.477, -9.943, 25.981], [-4.172, -8.102, 25.454], [-8.66, -5.179, 25.988], [-4.291, -3.269, 25.909]]}}], "notes_on_the_results": {"notes": ["in 1 of its 2 cells the two crystals have mixed, so the interface isn't abrupt: the barrier there is that of the mixed layer found, and not of the contact's own crystal and face, and the interface energy includes the heat of that reaction, as far as this thin cell and short search let it go", "the search could add or remove atoms at the chemical potentials given, as if from a reservoir, and the interface energy includes what that gained; had the two crystals been their only source, with pure elements left over or the alloy's proportions shifted, the same cells would give 0.74 J/m², or less if those elements reacted in turn"]}, "run_times": ["structure search with the learned potential PET-MAD, 3 runs (190 to 257 atoms): 822 to 1,292 s each on 16 vCPUs (AMD EPYC).", "r²SCAN relaxation in our DFT code, 2 runs (206 to 257 atoms): 187 to 313 s each on 60 vCPUs (Intel Xeon).", "r²SCAN single point in our DFT code (257 atoms): 1,086 s on 60 vCPUs (AMD EPYC).", "r²SCAN single point in our DFT code (206 atoms): 171 s on 60 vCPUs (AMD EPYC)."]}